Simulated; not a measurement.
{"formula": "K2La2US6", "space_group": "C2/m", "property": "orbital make-up of the electronic states", "method": {"name": "r²SCAN+rVV10, with Löwdin's projections of the states", "program": "our DFT code", "known_error": "In our tests on 61 crystals, our DFT code and VASP agreed within 0.05 eV on a centre and 1 point on a share nine times in ten, but another choice of orbitals often changes a share by 10 to 60% of itself, and typically moves a centre by 0.1 eV, or by 0.3 for an early metal's d and 0.7 for a metal's p."}, "notes": ["Our DFT code projects the states on free atoms' orbitals, made orthogonal by Löwdin's method, and our own script averages over energy, so counts and shares are approximate.", "A shell's centre is the mean energy of the middle 80% of its filled states, over all its element's atoms, and its marks are the means around their 10% and 90% points. Its count includes its share of the bonds, so a formally empty shell has one too.", "Energies are from the valence-band top, and states are counted down to −12 eV, or −17 for K 3p, La 5d, U 6d and S 3p. A shell may have gaps between its marks, so its centre is a mean and needn't be a level. Weight in a distant band can pull a mark far out, and the centre too.", "In reality the 5f states of U are much changed by spin–orbit coupling and by correlation, which are left out, so their figures are only a rough guide.", "The shares of the highest filled and the lowest empty state are means over any states that are degenerate with them. Those within 0.3 eV can differ, since a flatter band nearby can outweigh that state.", "The rest of the states lies in shells that aren't named, such as most elements' outer s, or in no orbital, as between the atoms. Most metals' empty p shells aren't projected on, so their neighbours' counts and shares take in part of that weight.", "The d shells of La and U are wide enough to take in part of the neighbours' states, so their weight in the filled states can be too high.", "The f shell of La is empty in the free atom, so its count is mixed in from other states, and its weight in the filled states depends much on the projection.", "The remaining notes are on the crystal's structure and ground state.", "A partly filled 5f shell has several states in r²SCAN, and a calculation can end in one that is up to 0.1 eV per atom above the lowest, with another gap and another ranking of the magnetic orders.", "The ground state's moments on uranium are the spins alone, without the orbital moments that spin–orbit coupling brings. The real moments on uranium, and their order, may be quite different, or they may vanish.", "r²SCAN puts the filled 5f levels of uranium too high and the empty ones too low, so the real gap may be much wider than r²SCAN's.", "With spin–orbit coupling a gap in r²SCAN+rVV10 is usually too narrow, so it needn't be nearer the real one than the gap without.", "r²SCAN+rVV10 can choose the wrong magnetic order, or give one to a crystal that really has none."], "caution": "The crystal's structure or ground state is in some doubt; see the notes after the results.", "values": {"filled_shells": {"K 3p": {"electrons_per_atom": 6.0, "centre_eV": -13.85, "lower_mark_eV": -13.9, "upper_mark_eV": -13.7}, "La 5d": {"electrons_per_atom": 1.7, "centre_eV": null, "lower_mark_eV": null, "upper_mark_eV": -2.1}, "La 4f": {"electrons_per_atom": 0.2, "centre_eV": -2.01, "lower_mark_eV": -4.2, "upper_mark_eV": -1.5}, "U 6d": {"electrons_per_atom": 2.3, "centre_eV": null, "lower_mark_eV": null, "upper_mark_eV": -2.4}, "U 5f": {"electrons_per_atom": 2.9, "centre_eV": -0.71, "lower_mark_eV": -2.3, "upper_mark_eV": 0.0}, "S 3p": {"electrons_per_atom": 4.8, "centre_eV": -2.48, "lower_mark_eV": -3.5, "upper_mark_eV": -1.7}}, "shares_within_0.3_eV_of_the_valence_band_top_percent": {"U 5f": 88, "S 3p": 8, "La 5d": 2, "La 4f": 1, "the rest": 1}, "shares_within_0.3_eV_of_the_conduction_band_bottom_percent": {"U 5f": 78, "S 3p": 11, "La 5d": 6, "La 4f": 2, "the rest": 3}, "shares_of_the_highest_filled_state_percent": {"U 5f": 88, "S 3p": 9, "La 5d": 2, "the rest": 1}, "shares_of_the_lowest_empty_state_percent": {"U 5f": 78, "La 5d": 11, "S 3p": 7, "La 4f": 1, "the rest": 3}}, "structure": {"cell": {"a": 7.31, "b": 12.549, "c": 7.687, "beta": 108.55}, "sites": [["K", "4g", 0, 0.17, 0], ["La", "4h", 0, 0.3345, 0.5], ["U", "2c", 0, 0, 0.5], ["S", "4i", 0.2428, 0, 0.298], ["S", "8j", 0.2247, 0.1608, 0.702]], "relaxed_in": "r²SCAN+rVV10", "starting_structure": "a calculated one from the Alexandria database"}, "ground_state": {"method": "r²SCAN+rVV10", "program": "our DFT code", "energy_above_hull_meV_per_atom": 61, "magnetic_order": "antiferromagnetic", "kind_of_order_is_decided_in_this_method": false}, "notes_on_the_results": {"notes": ["Part of La 5d lies far down, among the s bands, which pull its lower mark down to −12.1 eV, and can pull its centre too, which comes out at −3.80 eV, so neither is given as a value.", "Part of U 6d lies far down, among the s bands, which pull its lower mark down to −12.3 eV, and can pull its centre too, which comes out at −4.59 eV, so neither is given as a value.", "The highest energy at which K 3p holds most of the states is −13.74 eV, and the next band begins 1.00 eV above that.", "The remaining notes are on the crystal's structure and ground state.", "The magnetic order is undecided, since the lowest states are too close to rank with confidence.", "The gap depends on the order: in r²SCAN+rVV10 and on the same k-points, another state, with a net moment of 2.0 μB per formula unit, has a gap that is 0.10 eV narrower.", "In its magnetic order, a distortion strains the crystal by up to 0.2%, which is averaged out in the structure that is given."]}, "run_times": {"this_property": ["Our DFT code, r²SCAN+rVV10 single point with density of states (22 atoms, 60 k-points, 280-point k-mesh for the density of states, spin-polarised): 12 min on 16 vCPUs (Intel Xeon)."]}}